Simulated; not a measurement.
{"formula": "Ca3WN4", "space_group": "Pmn2_1", "property": "band gap", "method": {"name": "HSE06, without phonons or spin–orbit coupling, but for the values that name the coupling", "program": "dft", "known_error": "In our tests on 150 semiconductors to which it gave 1 to 4 eV, HSE06 missed the measured gap by 0.3 eV on average, and was up to about 1 eV too narrow in ionic ones."}, "notes": ["The change that spin–orbit coupling makes to the gap is from HSE06 made self-consistent with it.", "Coordinates of k are in the reciprocal axes of the conventional cell."], "values": {"band_gap_eV": 3.87, "gap_type": "direct", "valence_top_at": "zone-boundary point k = (0, 0.5, 0)", "conduction_bottom_at": "zone-boundary point k = (0, 0.5, 0)", "least_direct_gap_eV": 3.87, "band_gap_with_spin_orbit_eV": 3.87, "least_direct_gap_with_spin_orbit_eV": 3.87}, "structure": {"cell": {"a": 7.631, "b": 6.594, "c": 5.235}, "sites": [["Ca", "2a", 0, 0.152, 0], ["Ca", "4b", 0.2438, 0.3277, 0.4998], ["W", "2a", 0, 0.8243, 0.459], ["N", "2a", 0, 0.1048, 0.5358], ["N", "2a", 0, 0.8208, 0.1086], ["N", "4b", 0.2115, 0.6875, 0.54]], "relaxed_in": "r²SCAN", "starting_structure": "a calculated one from the Open Quantum Materials Database"}, "ground_state": {"method": "r²SCAN", "program": "dft", "energy_above_hull_meV_per_atom": 0, "band_gap_eV": 3.14, "band_gap_with_spin_orbit_eV": 3.13, "magnetic_order": "none"}, "run_times": {"this_property": ["HSE06 single point with band energies (16 atoms, 24 k-points, bands at 4 k-points): 20 s on 16 vCPUs (AMD EPYC).", "HSE06 single point (16 atoms, 16 k-points): 14 s on 16 vCPUs (AMD EPYC).", "HSE06+SOC single point (16 atoms, 16 k-points): 1.7 min on 16 vCPUs (Intel Xeon).", "Together these used 36 vCPU-minutes."]}}